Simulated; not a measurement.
{"formula": "CdSnO3", "space_group": "Pnma", "property": "electric field gradients and quadrupole couplings", "method": {"name": "r²SCAN", "program": "dft", "known_error": "In our tests on 74 crystals, 83 quadrupole couplings of various elements lay typically 10% from the measured ones, and within 25% four times in five, though small ones can be far off."}, "notes": ["The gradients are for atoms at rest. Vzz is the tensor's principal value of largest size. A coupling is the size of eQVzz/h, for the isotope's tabulated quadrupole moment Q (Stone, IAEA, INDC(NDS)-0833, 2021). A site's number counts its element's sites in the structure's order.", "Spin–orbit coupling is left out, which can move the gradients at and beside Sn. In our tests it moved some heavy elements' by next to nothing, and Bi's in Bi₂Se₃ by over half.", "The remaining notes are on the crystal's structure and ground state.", "A real form can lie above another if it is made at high pressure or temperature. DFT can also misrank two forms, as r²SCAN puts rutile above anatase, and hcp Co above bcc.", "The gap of an oxide of Zn, Cd, In or tetravalent Sn in r²SCAN is often half the real one."], "structure": {"cell": {"a": 5.6, "b": 7.904, "c": 5.476}, "sites": [["Cd", "4c", 0.0462, 0.25, 0.4883], ["Sn", "4a", 0, 0, 0], ["O", "4c", 0.4497, 0.25, 0.6124], ["O", "8d", 0.1976, 0.5602, 0.6942]], "relaxed_in": "r²SCAN", "starting_structure": "a calculated one from the Materials Project"}, "values": {"sites": {"Cd": {"Vzz_1e21_V_per_m2": -7.19, "asymmetry": 0.13}, "Sn": {"Vzz_1e21_V_per_m2": 3.23, "asymmetry": 0.22}, "O1": {"Vzz_1e21_V_per_m2": 6.24, "asymmetry": 0.49, "Vzz_axis": "along b", "isotope": "17O", "quadrupole_coupling_size_MHz": 3.86, "highest_NQR_line_MHz": 1.11}, "O2": {"Vzz_1e21_V_per_m2": 7.43, "asymmetry": 0.59, "Vzz_axis": "at 18° to its shortest bond (to Sn)", "isotope": "17O", "quadrupole_coupling_size_MHz": 4.6, "highest_NQR_line_MHz": 1.3}}}, "ground_state": {"method": "r²SCAN", "program": "dft", "energy_above_hull_meV_per_atom": 9, "magnetic_order": "none"}, "notes_on_the_results": {"notes": ["By Löwdin's projections, O1's p orbital along the axis of Vzz holds 1.58 electrons, and the two across it 1.80 each on average; O2's p orbital along the axis of Vzz holds 1.57 electrons, and the two across it 1.80 each on average. These counts move charge from anions to cations, so they compare only between sites with like neighbours, and to about 0.03 electron. In our tests such counts followed large changes of a gradient, but not always those of about 10%.", "The remaining notes are on the crystal's structure and ground state.", "Another structure of this formula, one from the Materials Project in space group R-3, lies 8 meV per atom below the crystal."]}, "run_times": {"this_property": ["r²SCAN single point with electric field gradients (20 atoms, 150 k-points): 22 s on 4 vCPUs (AMD EPYC).", "r²SCAN single point (20 atoms, 150 k-points): 29 s on 4 vCPUs (AMD EPYC).", "Together these used 3.4 vCPU-minutes."]}}